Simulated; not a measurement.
{"fragment": "H2", "formula": "H2", "covered_by": "CO*, 10 in the cell, or 9.0 a nm²", "face": "Mo(321)", "about": "Part of a network of reactions for the thermal atomic layer deposition of Mo on itself. The slab was cut from the crystal at rev-vdW-DF2's lattice (a = 3.149 Å), and is 8.2 Å thick, with its lowest 45% of atoms held. It has narrow (110) terraces, between close-packed steps. In rev-vdW-DF2's tests of this slab with Cl, CO and an adatom, a finer k-mesh than the energies' moved an energy of adsorption by up to 0.02 eV (0.9%), a wider cell (where the site was the same) by 0.010 eV (0.5%), and more held layers by 0.007 eV (0.4%), where the percentages are of those energies' mean size.", "method": "Plane-wave PAW DFT in our DFT code. rev-vdW-DF2 made the structures and vibrations, from starts that learned potentials proposed, and r²SCAN+rVV10, optB88-vdW and RPBE are single points on those structures. optB88-vdW is close kin to rev-vdW-DF2, so their agreement shows little. RPBE has no dispersion, so it binds large fragments too weakly, to the slab and to each other. A star marks what is adsorbed. Energies are electronic, with no zero-point energy unless they say so. PET-MAD ran with D3 dispersion. The slab is Mo66, with its lowest 30 atoms held, in a cell of 1.11 nm² by 25 Å, with a dipole correction. Its k-mesh is 2×2 shifted for structures and 3×3 for energies, which are extrapolated from a Gaussian smearing of 0.2 eV. Each energy had a search for lower electronic states. rev-vdW-DF2's also tested for a magnet, and the other methods have spin only where it found one. In a bond or a structure the slab's atoms are marked (s) and the layer's (l), and z is from the slab's highest atom under the layer alone. Atoms count as bonded within 1.22 times the sum of their covalent radii plus 0.1 Å, and hollows of different stacking aren't told apart. Wavenumbers are with the slab held still, so by the reduced mass the stretch of a bond to one of its atoms is too low, by up to about half where that atom is much the lighter. The layer is held still too, so the stretch of a heavy atom's bond to one of its light atoms can be several times too low. The layer's copies are spectators, and whatever the equation names is added to them. Every structure has that same count, which stay whole on the slab but are arranged anew, and its energy is taken against the layer alone, as its own search arranged it, which needn't be the lowest way. What is added can squeeze the spectators into the rest of a small cell, which can cost more than on a wide face at this coverage. Only a metal atom that is added, bare or in a complex, may bond to spectators, and not if one of its ligands is their like. Any other bond to one counts as another species, and so as another step. Whether such a layer would form, or last at a process's temperature, isn't tested here.", "the_layer_alone_in_rev-vdW-DF2": {"copies_by_their_bonds": {"C to 4 Mo; O to 1 Mo": 3, "C to 3 Mo; O to 2 Mo": 2, "C to 1 Mo": 2, "C to 2 Mo; O to 1 Mo": 1, "C to 3 Mo": 1, "C to 3 Mo; O to 1 Mo": 1}}, "known_errors": ["Against 9 binding energies of H, O and small molecules on Ru, Rh and Ir, derived from measurements, the mean absolute error was 0.33 eV (29% of the mean size) in rev-vdW-DF2, 0.49 (43%) in r²SCAN+rVV10, 0.33 (29%) in optB88-vdW and 0.29 (25%) in RPBE. In rev-vdW-DF2, all of them were too strong. RPBE's error is mostly that of NH₃ and two alkanes, which it binds too weakly or not at all. In rev-vdW-DF2, 7 differences between them of over 0.2 eV (0.61 on average) were 25% off, and 100% had the right sign. So rev-vdW-DF2 missed our pass mark (0.2 eV and 25%, with differences under 50% off and 85% right in sign). Trends between faces are barely tested. No measured case had a halogen, a precursor or a large ligand, or was on Mo or a compound.", "That check is of clean faces. Among spectators only two values were checked, water's binding among O on Ru and CO's barrier to burning among O on Rh (with 0.44 of a layer, against the measured 0.5), and the mean absolute error was 0.18 eV (20% of the mean size) in rev-vdW-DF2, 0.33 (37%) in r²SCAN+rVV10, 0.18 (21%) in optB88-vdW and 0.27 (30%) in RPBE. These are too few for a pass.", "A lower arrangement may exist. A fragment that is no step's reactant has seldom had such a start.", "Of 161 random states and tops on covered faces, a search twice as long from another seed found one lower by over 0.1 eV for 29 (18%), by 1.12 eV at most, and only a higher one for 25. It found one for 1 of the 2 that had none.", "In 14 random cases with no spin in the narrower cells, VASP's r²SCAN+rVV10 gave the saddles' heights over their two ends within 0.008 eV of this program's on average (1.0% of their mean size), and 0.04 eV at worst."], "search": "The learned potential PET-MAD relaxed 56 starts, and then 80 changes to the lowest. The starts brought the free molecule down onto the layer or into a hole in it, or took its poses from the clean face, so a lower form may lie behind a barrier. Another learned potential relaxed the lowest again. DFT relaxed 7 of the proposed structures.", "reaction": "H2(g) → H2*", "its_energy_eV": {"covered": {"rev-vdW-DF2": -0.27, "r²SCAN+rVV10": -0.31, "optB88-vdW": -0.26, "RPBE": 0.0, "range": "0.31 eV, 148% of their mean size (0.05 eV without RPBE)", "signs": "too near zero to tell"}, "clean": {"rev-vdW-DF2": -0.44, "r²SCAN+rVV10": -0.57, "optB88-vdW": -0.41, "RPBE": -0.27}}, "rise_from_the_clean_face_eV": {"rev-vdW-DF2": 0.17, "r²SCAN+rVV10": 0.26, "optB88-vdW": 0.15, "RPBE": 0.28, "range": "0.13 eV, 60% of their mean size (0.11 eV without RPBE)", "signs": "agree"}, "entrance": "PET-MAD pressed the molecule through the layer onto the slab and lifted it off in several ways, and DFT relaxed only the highest point of the lowest one or two, with the height of its centre held and springs that keep its bonds from stretching far, which can raise it. A point whose layer then moved by over 0.8 Å is passed over, so the easiest way in may be lower. It lay 4.4 Å from the slab, and at -0.02 eV against the free molecule in rev-vdW-DF2. So no clear barrier over the gas was seen, but the potential may hide one further in. The layer moved by up to 0.4 Å in that relaxation, so a point further in may lie higher.", "in_rev-vdW-DF2": {"bonded": "H to 1 Mo (×2)", "bonded_on_the_clean_face": "H to 1 Mo (×2)", "bonds_to_the_slab_Å": {"H1–Mo(s)": [1.99], "H2–Mo(s)": [1.99]}, "own_bonds_Å": {"H1–H2": 0.81}, "bader_charge_e": -0.0, "bader_charges_e": {"H1": -0.01, "H2": 0.0}, "work_function_eV": {"the_layer_alone": 5.98, "with_it": 5.91}, "wavenumbers_cm-1": "283 404 527 757 1241 3400", "to_the_nearest_spectators_Å": ["H1–C(l) 2.39", "H2–O(l) 2.45", "H2–C(l) 2.52"], "structure_Å": "H1 0.00 0.00 1.49; H2 0.50 0.38 0.98; Mo(s) -0.58 -0.76 -0.26; C(l) -1.80 -1.54 1.17; O(l) 2.59 -0.90 1.03; C(l) -0.74 2.39 0.11"}, "doubts": ["Some of these results are doubtful; see the notes after them."], "notes_on_the_results": {"doubts": ["On PET-MAD 8 of 40 starts of H2* on the clean face broke up, so it may split as it lands. Its state is only the lowest that stayed whole."]}, "run_times": ["a search for a fragment's layers with the learned potential PET-MAD (110 atoms): 4,876 s on 16 vCPUs (AMD EPYC).", "anneals by molecular dynamics, and relaxations with a learned potential, and not DFT (86 atoms): 76 s on one shared H100.", "relaxations with a learned potential, and not DFT, 2 runs (86 to 88 atoms): 1 to 2 s each on one shared H100.", "rev-vdW-DF2 relaxation of a slab in our DFT code, 12 runs (86 to 88 atoms): 109 to 510 s each on 16 vCPUs (AMD EPYC, Intel Xeon).", "rev-vdW-DF2 single point on a slab in our DFT code, with a search for lower electronic states, 4 runs (86 to 88 atoms): 34 to 641 s each on 16 vCPUs (AMD EPYC, Intel Xeon).", "a search for a fragment's poses with the learned potential PET-MAD (68 atoms): 191 s on 16 vCPUs (AMD EPYC).", "a search for a fragment's poses among spectators with the learned potential PET-MAD (88 atoms): 805 s on 16 vCPUs (AMD EPYC).", "r²SCAN+rVV10 single point on a slab in our DFT code, with a search for lower electronic states, 3 runs (86 to 88 atoms): 206 to 378 s each on 16 vCPUs (AMD EPYC, Intel Xeon).", "optB88-vdW single point on a slab in our DFT code, with a search for lower electronic states, 3 runs (86 to 88 atoms): 78 to 176 s each on 16 vCPUs (AMD EPYC, Intel Xeon).", "RPBE single point on a slab in our DFT code, with a search for lower electronic states, 3 runs (86 to 88 atoms): 69 to 100 s each on 16 vCPUs (AMD EPYC, Intel Xeon).", "rev-vdW-DF2 force constants of an adsorbate by finite differences in our DFT code (88 atoms): 219 s on 16 vCPUs (AMD EPYC).", "rev-vdW-DF2 relaxation with a molecule's height held in our DFT code, with the learned potential PET-MAD choosing the steps, 2 runs (88 atoms): 106 to 213 s each on 16 vCPUs (AMD EPYC, Intel Xeon)."]}